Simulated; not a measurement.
{"formula": "Sr2CaLaTe4", "space_group": "P2/m", "property": "electric field gradients and quadrupole couplings", "method": {"name": "r²SCAN+rVV10", "program": "dft", "known_error": "In our tests on 74 crystals, 83 quadrupole couplings of various elements lay typically 10% from the measured ones, and within 25% four times in five, though small ones can be far off."}, "notes": ["The gradients are for atoms at rest. Vzz is the tensor's principal value of largest size. A coupling is the size of eQVzz/h, for the isotope's tabulated quadrupole moment Q (Stone, IAEA, INDC(NDS)-0833, 2021). A site's number counts its element's sites in the structure's order.", "Spin–orbit coupling is left out, which can move the gradients at and beside Te. In our tests it moved some heavy elements' by next to nothing, and Bi's in Bi₂Se₃ by over half."], "caution": "Some of these results are doubtful; see the notes after them.", "values": {"sites": {"Sr1": {"Vzz_1e21_V_per_m2": -0.34, "asymmetry": 0.55, "isotope": "87Sr", "quadrupole_coupling_size_MHz": 2.54, "highest_NQR_line_MHz": 0.413}, "Sr2": {"Vzz_1e21_V_per_m2": -0.38, "asymmetry": 0.27, "isotope": "87Sr", "quadrupole_coupling_size_MHz": 2.83, "highest_NQR_line_MHz": 0.469}, "Ca": {"Vzz_1e21_V_per_m2": 0.13, "asymmetry": 0.85, "isotope": "43Ca", "quadrupole_coupling_size_MHz": 0.126, "highest_NQR_line_MHz": 0.025}, "La": {"Vzz_1e21_V_per_m2": 0.67, "asymmetry": 0.85, "Vzz_axis": "at 30° to its shortest bond (to Te)", "isotope": "139La", "quadrupole_coupling_size_MHz": 3.32, "highest_NQR_line_MHz": 0.657}, "Te1": {"Vzz_1e21_V_per_m2": -1.85, "asymmetry": 0.15}, "Te2": {"Vzz_1e21_V_per_m2": 2.11, "asymmetry": 0.0}}}, "structure": {"cell": {"a": 7.984, "b": 4.594, "c": 8.016, "beta": 109.32}, "sites": [["Sr", "1a", 0, 0, 0], ["Sr", "1e", 0.5, 0.5, 0], ["Ca", "1f", 0, 0.5, 0.5], ["La", "1g", 0.5, 0, 0.5], ["Te", "2m", 0.2431, 0, 0.7394], ["Te", "2n", 0.2484, 0.5, 0.257]], "relaxed_in": "r²SCAN+rVV10", "starting_structure": "a calculated one from the Alexandria database"}, "ground_state": {"method": "r²SCAN+rVV10", "program": "dft", "energy_above_hull_meV_per_atom": 36, "magnetic_order": "none"}, "notes_on_the_results": {"notes": ["At La, a coarser mesh of k-points changes the gradient by 7%.", "At Sr1, Sr2, Ca, Te1 and Te2, a coarser mesh of k-points may change the gradient by up to a quarter, or by 0.04 × 10²¹ V/m² where it is small.", "Where the asymmetry is near 1, Vzz's sign and axis say little."]}, "run_times": {"this_property": ["r²SCAN+rVV10 single point with electric field gradients, 2 runs (8 atoms): 43 s (1,458 k-points) and 43 s (686 k-points) on 16 vCPUs (AMD EPYC)."]}}